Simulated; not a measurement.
{"formula": "FePdPt", "space_group": "C2/c", "property": "magnetic ground state among collinear orders", "method": {"name": "r²SCAN", "program": "dft", "known_error": "On metals of V to Ni other than oxides and halides in our tests, it told rightly whether a magnet has a net moment or is an antiferromagnet in 82 of 96, made strong magnets' net moments 14% too large on average, and gave moments to 13 of 22 that have no magnetic order. Its competing phases and elements may have used any of our builds. Put on one zero, their energies agreed within 0.13 meV per atom in nine of ten, but about one magnetic run in fifty ended in another state."}, "notes": ["The moments are spins alone, and a site's is that within a sphere whose radius is about 0.4 of its atom's shortest bond.", "The values with spin–orbit coupling rest on a further run, with no atom moved and the spins started along c. All the others leave it out.", "Moments that are too large can reverse the polarisation's sign, as they do in iron.", "r²SCAN puts the magnetic metals Cr, Fe and Co too low in energy beside many of their compounds, so one that has been made can seem unstable, most of all where that element is among its competing phases.", "In our tests r²SCAN made most magnetic metals' net moments too large, a few by over half. A weak moment can be several times too large, and even a large one may not be real."], "caution": "Some of these results are doubtful; see the notes after them.", "structure": {"cell": {"a": 4.752, "b": 8.11, "c": 4.797, "beta": 111.61}, "sites": [["Fe", "4e", 0, 0.0948, 0.25], ["Pd", "4e", 0, 0.7614, 0.25], ["Pt", "4e", 0, 0.4233, 0.25]], "relaxed_in": "r²SCAN", "starting_structure": "a calculated one from the Alexandria database"}, "values": {"magnetic_order": "ferromagnetic", "kind_of_order_is_decided_in_this_method": true, "net_moment_μB_per_formula_unit": 3.86, "magnetisation_T": 1.05, "site_moments_μB": {"Fe": 3.4, "Pd": 0.28, "Pt": 0.35}, "spin_polarisation_at_fermi_level_percent": -46, "with_spin_orbit": {"sizes_of_spin_moments_μB": {"Fe": 3.39, "Pd": 0.27, "Pt": 0.33}, "net_spin_moment_μB_per_formula_unit": 3.83}, "without_it_on_the_same_k_points": {"sizes_of_spin_moments_μB": {"Fe": 3.4, "Pd": 0.28, "Pt": 0.34}, "net_spin_moment_μB_per_formula_unit": 3.85}, "list_of_orders": [{"order": "parallel spins", "energy_meV_per_magnetic_atom": 0}, {"order": "spins opposed in 1/4 of the Fe–Fe pairs at 2.85 Å, 1/4 at 3.68 Å and half at 4.70 Å", "energy_meV_per_magnetic_atom": 101}, {"order": "spins opposed in half of the Fe–Fe pairs at 2.85 Å, half at 3.68 Å and none at 4.70 Å", "energy_meV_per_magnetic_atom": 129}, {"order": "spins opposed in none of the Fe–Fe pairs at 2.85 Å, half at 3.68 Å and half at 4.70 Å", "energy_meV_per_magnetic_atom": 130}, {"order": "spins opposed in all of the Fe–Fe pairs at 2.85 Å, half at 3.68 Å and half at 4.70 Å", "energy_meV_per_magnetic_atom": 148}]}, "ground_state": {"method": "r²SCAN", "program": "dft", "energy_above_hull_meV_per_atom": 31}, "notes_on_the_results": {"notes": ["By their coarse meshes of k-points, the list's energies can be several meV off.", "The polarisation is averaged over about 0.1 eV, and is negative since it favours the minority spin.", "This is the lowest state found from 13 collinear starts. The list's distances and energies, per Fe, are from rougher runs with fewer k-points, on the structure relaxed from parallel spins. With the two compared states relaxed and with the full k-points, the best other state of short period (spins opposed in half of the pairs at 2.85 Å, half at 3.68 Å and none at 4.70 Å) lies 126 meV per Fe higher. An order that turns over less often, as with two layers up and two down, or unevenly, as with one spin in four, lies closer to parallel spins, at +101 meV per Fe in the rougher runs, but isn't counted as the best other state. The list leaves out further states, from +165 up."]}}